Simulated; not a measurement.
{"formula": "Ba2LaUS6", "space_group": "P2_1/c", "property": "Bader charges", "method": {"name": "r²SCAN+rVV10, with Bader's analysis of the density", "program": "our DFT code", "known_error": "In our tests on over 100 crystals, our DFT code's and VASP's mean charges of an element differed by 0.01 e in the median, and by about 0.3 e at most, in perchlorates, where our DFT code's match a calculation with all the electrons."}, "notes": ["A Bader charge is not an oxidation state: in a salt it's usually smaller, and in an alloy it also counts how the atoms share the space.", "Our own script averages the atoms' charges, and gives any maximum of the density on a bond between two like atoms of a non-metal or metalloid to those atoms.", "The values leave out spin–orbit coupling.", "The remaining notes are on the crystal's structure and ground state.", "A partly filled 5f shell has several states in r²SCAN, and a calculation can end in one that is up to 0.1 eV per atom above the lowest, with another gap and another ranking of the magnetic orders.", "The ground state's moments on uranium are the spins alone, without the orbital moments that spin–orbit coupling brings. The real moments on uranium, and their order, may be quite different, or they may vanish.", "r²SCAN puts the filled 5f levels of uranium too high and the empty ones too low, so the real gap may be much wider than r²SCAN's.", "With spin–orbit coupling a gap in r²SCAN+rVV10 is usually too narrow, so it needn't be nearer the real one than the gap without.", "r²SCAN+rVV10 can choose the wrong magnetic order, or give one to a crystal that really has none."], "caution": "The crystal's structure or ground state is in some doubt; see the notes after the results.", "structure": {"cell": {"a": 7.246, "b": 7.596, "c": 12.686, "beta": 124.65}, "sites": [["Ba", "4e", 0.2698, 0.0673, 0.7499], ["La", "2a", 0, 0, 0], ["U", "2d", 0.5, 0, 0.5], ["S", "4e", 0.1626, 0.0284, 0.2613], ["S", "4e", 0.2578, 0.6889, 0.0495], ["S", "4e", 0.3683, 0.2112, 0.0535]], "relaxed_in": "r²SCAN+rVV10", "starting_structure": "a calculated one from the Alexandria database"}, "values": {"mean_charges_e": {"Ba": 1.53, "La": 1.91, "U": 2.2, "S": -1.19}, "mean_basin_volumes_Å3": {"Ba": 27.6, "La": 20.8, "U": 18.1, "S": 32.2}}, "ground_state": {"method": "r²SCAN+rVV10", "program": "our DFT code", "energy_above_hull_meV_per_atom": 0, "magnetic_order": "antiferromagnetic"}, "notes_on_the_results": {"notes": ["The remaining notes are on the crystal's structure and ground state.", "The spins lie 7.2 Å or more apart and hardly couple, so they would be paramagnetic at all but the lowest temperatures.", "The ground state's band edges weren't searched for again with spin–orbit coupling, so its gap with that may be too wide."]}, "run_times": {"this_property": ["Our DFT code, r²SCAN+rVV10 single point with Bader charges (40 atoms, 36 k-points, spin-polarised): 57 s on 16 vCPUs (AMD EPYC)."]}}